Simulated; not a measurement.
{"formula": "Hf3Cr2Mn7", "space_group": "R-3m", "property": "relaxed structure and formation energy", "method": {"name": "r²SCAN", "program": "dft", "known_error": "On magnetic metals in our tests, it missed measured formation enthalpies by 0.08 eV per atom and volumes by 2% on average. Its competing phases and elements may have used any of our builds. Put on one zero, their energies agreed within 0.13 meV per atom in nine of ten, but about one magnetic run in fifty ended in another state."}, "notes": ["A learned potential took the relaxation's first steps, and DFT finished it. No distortion of lower symmetry was looked for, except any that an order of spins or orbitals brings, so the crystal may be unstable against one.", "The values with spin–orbit coupling rest on a further run, with no atom moved and the spins started along c. All the others leave it out.", "The hull is built from a list of measured and predicted phases of these elements, in the same method. Most of those were relaxed by a learned potential and then loosely by DFT, which in a few left the potential's cell as it was.", "In our tests the cohesive energies of 22 transition metals missed by 0.4 eV per atom on average, and a compound carries its elements' errors in proportion.", "The states at the Fermi level are averaged over about 0.1 eV.", "A label such as Hf1 counts that element's sites, in the structure's order.", "Our list of phases has no other structure of this formula, so none was compared.", "r²SCAN puts the magnetic metals Cr, Fe and Co too low in energy beside many of their compounds, so one that has been made can seem unstable, most of all where that element is among its competing phases. In our tests, the formation energies of CoSb, Co₂P, Zr₂Co, HfCo₂, FeGe, FeSi and Cr₃Si lay about 0.1 to 0.2 eV per atom above measured ones, but those of Pt's alloys with Cr or Fe (CrPt₃, FePt, FePt₃ and Fe₃Pt) lay about as far below.", "r²SCAN can give a metal moments that are too large, or that the real one lacks, and can choose the wrong order.", "r²SCAN's large moments on Mn made several metals' volumes over 5% too large in our tests."], "caution": "Some of these results are doubtful; see the notes after them.", "structure": {"cell": {"a": 5.152, "c": 24.205}, "sites": [["Hf", "3a", 0, 0, 0], ["Hf", "6c", 0, 0, 0.1399], ["Cr", "6c", 0, 0, 0.3375], ["Mn", "3b", 0, 0, 0.5], ["Mn", "18h", 0.1616, 0.8384, 0.2499]], "relaxed_in": "r²SCAN", "before_relaxation": {"source": "a calculated one from the Alexandria database", "space_group": "R-3m", "cell": {"a": 4.968, "c": 23.207}, "sites": [["Hf", "3a", 0, 0, 0], ["Hf", "6c", 0, 0, 0.1426], ["Cr", "6c", 0, 0, 0.3337], ["Mn", "3b", 0, 0, 0.5], ["Mn", "18h", 0.1649, 0.8351, 0.25]]}}, "values": {"formation_energy_eV_per_atom": -0.026, "energy_above_hull_meV_per_atom": 118, "cohesive_energy_eV_per_atom": 4.08, "band_gap_eV": 0.0, "states_at_fermi_level_per_eV_per_atom": 0.77, "unenhanced_sommerfeld_coefficient_mJ_per_K2_per_mol_of_atoms": 1.8, "density_g_per_cm3": 9.17, "volume_Å3_per_atom": 15.45, "magnetic_order": "antiferromagnetic", "kind_of_order_is_decided_in_this_method": true, "net_moment_μB_per_formula_unit": 0.0, "formation_energy_with_spin_orbit_eV_per_atom": -0.028, "band_gap_with_spin_orbit_eV": 0.0, "states_at_fermi_level_with_spin_orbit_per_eV_per_atom": 0.77, "dimensions_of_bonding": 3, "is_polar": false, "nearest_neighbours_Å": {"Cr–Mn": 2.46, "Mn–Mn": 2.5, "Hf–Mn": 2.92, "Hf–Cr": 2.98}, "neighbours": {"Hf1": "6 Cr at 2.98 Å, 12 Mn at 3.27 Å and 2 Hf at 3.39 Å", "Hf2": "12 Mn (6 at 2.92, 3 at 3.03 and 3 at 3.04 Å) and 4 Hf (3 at 3.24 and 1 at 3.39 Å)", "Cr": "6 Mn (3 at 2.46 and 3 at 2.56 Å), 3 Hf at 2.98 Å and 3 Cr at 2.98 Å", "Mn1": "6 Mn at 2.53 Å and 6 Hf at 3.04 Å [icosahedron]", "Mn2": "2 Cr at 2.46 and 2.56 Å, 5 Mn (2 at 2.50, 1 at 2.53 and 2 at 2.65 Å) and 5 Hf (2 at 2.92, 1 at 3.03 and 2 at 3.27 Å) [icosahedron]"}, "lowest_mixture_of_other_formulas": [{"formula": "HfMn2", "space_group": "P6_3/mmc", "share_of_atoms": 0.75, "formation_energy_eV_per_atom": -0.192, "structure_is_from": "the Materials Project"}, {"formula": "Cr", "share_of_atoms": 0.167}, {"formula": "Mn", "share_of_atoms": 0.083}], "energy_above_that_mixture_meV_per_atom": 118}, "notes_on_the_results": {"notes": ["The formation energy is relative to hcp Hf, antiferromagnetic bcc Cr and antiferromagnetic δ-Mn (lower in r²SCAN than its usual form).", "In its magnetic order, a distortion strains the crystal by up to 1.7% and shifts atoms by up to 0.09 Å, which is averaged out in the structure that is given."]}, "run_times": {"relaxation_and_ground_state": ["The learned potential PET-OMat, first guess at the structure, which DFT may not use (12 atoms): 8 s on 4 vCPUs (AMD EPYC).", "r²SCAN single point (12 atoms, 64 k-points, spin-polarised): 2.4 min on 4 vCPUs (Intel Xeon).", "r²SCAN relaxation, 7 runs (spin-polarised): from 55 s (12 atoms, 256 k-points, 9 steps) to 3.5 min (12 atoms, 196 k-points, 8 steps) on 16 vCPUs (Intel Xeon), summing to 13 min.", "r²SCAN single point, 12 runs (12 atoms, 256 k-points, light settings): from 20 s to 68 s (spin-polarised) on 4 vCPUs (Intel Xeon), summing to 9.2 min.", "r²SCAN single point, 44 runs (spin-polarised): from 15 s (12 atoms, 256 k-points, light settings) to 2.8 min (24 atoms, 270 k-points) on 16 vCPUs, summing to 26 min.", "r²SCAN single point with band energies (24 atoms, 270 k-points, bands at 180 k-points, spin-polarised): 2.1 min on 16 vCPUs (AMD EPYC).", "r²SCAN single point with density of states (24 atoms, 64 k-points, 512-point k-mesh for the density of states, spin-polarised): 70 s on 16 vCPUs (Intel Xeon).", "r²SCAN+SOC single point with density of states (24 atoms, 64 k-points, 512-point k-mesh for the density of states): 5.8 min on 16 vCPUs (Intel Xeon).", "Together these used 14 vCPU-hours."]}}